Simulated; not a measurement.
{"step": "CHCO* → CH* + CO*", "face": "Ni(111)", "about": "Part of a network of reactions for the thermal atomic layer deposition of Ni on itself. The slab was cut from the crystal at rev-vdW-DF2's lattice (a = 3.497 Å), and is 6.1 Å thick, with its lowest 50% of atoms held. It's a magnet in rev-vdW-DF2, with up to 0.7 μB on an atom, and the learned potentials that proposed its structures take no spin. In rev-vdW-DF2's tests of this slab with Cl, CO and an adatom, a finer k-mesh than the energies' moved an energy of adsorption by up to 0.01 eV (0.8%), a wider cell (where the site was the same) by 0.007 eV (0.4%), and more held layers by 0.01 eV (0.6%), where the percentages are of those energies' mean size. r²SCAN+rVV10 makes the clean slab a stronger magnet than rev-vdW-DF2 does (0.81 μB an atom against 0.65), and can stand apart on it: counted from CH₄ and H₂, it puts a C atom 0.48 eV higher, against at most 0.13 on the pure metals without spin.", "method": "Plane-wave PAW DFT in our DFT code. rev-vdW-DF2 made the structures and vibrations, from starts that learned potentials proposed, and r²SCAN+rVV10, optB88-vdW and RPBE are single points on those structures. optB88-vdW is close kin to rev-vdW-DF2, so their agreement shows little, and RPBE has no dispersion, so it binds large fragments too weakly. A star marks what is adsorbed. Each fragment is alone in its cell on a clean face, where a film that grows is crowded and rough. Energies are electronic, with no zero-point energy unless they say so. The slab is Ni64, with its lowest 32 atoms held, in a cell of 0.85 nm² by 22.5 Å, with a dipole correction. Its k-mesh is 2×2 shifted for structures and 3×3 shifted for energies, which are extrapolated from a Gaussian smearing of 0.2 eV. Each energy had a search for lower electronic states. rev-vdW-DF2's also tested for a magnet, and the other methods have spin only where it found one. Wavenumbers are with the slab held still, so by the reduced mass the stretch of a bond to one of its atoms is too low, by up to about half where that atom is much the lighter. Reactants and products are each at their lowest found, and apart, from runs that aren't among those timed here. Atoms count as bonded within 1.22 times the sum of their covalent radii plus 0.1 Å, and hollows of different stacking aren't told apart.", "search": "The learned potential PET-MAD began 18 scans and 40 guesses with the bonds half made, and refined the lowest, which it also tried at 24 other places. Another learned potential climbed from 32 copies of the lowest tops. DFT tried 2 of the lowest paths, and a lower one may exist. Moves between sites and conformers are taken to be faster than the step. One calculator jumped between all these structures, which is the likely cause of any warning on its trajectory's energy.", "known_errors": ["Against 15 barriers of small molecules on Ru, Rh, Ir and NiAl, derived from measurements (three are those of functionals that match molecular beams, one of them RPBE), the mean absolute error was 0.41 eV (46% of the mean size) in rev-vdW-DF2, 0.50 (55%) in r²SCAN+rVV10, 0.35 (39%) in optB88-vdW and 0.16 (18%) in RPBE. On average rev-vdW-DF2 put the 7 from the gas 0.56 eV (77%) too low, the 5 splittings on the surface 0.29 eV (31%) too low and the 3 recombinations 0.28 eV (22%) too high. In rev-vdW-DF2, 29 differences between them of over 0.2 eV (0.87 on average) were 58% off, and 86% had the right sign. So rev-vdW-DF2 missed our pass mark (0.2 eV and 25%, with differences under 50% off and 85% right in sign). RPBE met it. Trends between faces are barely tested. No measured case had a halogen, a precursor or a large ligand, or was on Mo or a silicide.", "A random 162 steps were searched again on PET-MAD alone, about three times as hard and from another seed. In rev-vdW-DF2 its top was over 0.1 eV lower (about 14% of a typical barrier) in 24, and that much higher in 11. Only 10 of the lower ones were converged saddles that lead to the products, and those were at most 0.5 eV lower.", "As a test of the program alone, VASP made r²SCAN+rVV10 single points on the same structures for 1099 steps of smaller fragments without spin. Its barriers differed from our DFT code's by a mean 0.004 eV (0.6% of their mean size), and by at most 0.03."], "outcome": "The top is a saddle that was converged on DFT's forces, with a negative curvature along its mode. DFT relaxations from its two sides gave the structures before and after it. Those could stop at 0.05 eV/Å, so either may be a shelf and no true minimum.", "top_above_the_reactants_eV": {"rev-vdW-DF2": 0.31, "r²SCAN+rVV10": 0.49, "optB88-vdW": 0.3, "RPBE": 0.24, "range": "0.25 eV, 75% of their mean size (0.19 eV without RPBE)"}, "reaction_energy_eV": {"rev-vdW-DF2": -0.83, "r²SCAN+rVV10": -0.58, "optB88-vdW": -0.88, "RPBE": -0.91, "range": "0.33 eV, 41% of their mean size (0.30 eV without RPBE)", "signs": "agree"}, "rates": {"about": "By transition-state theory, at kT/h over the highest in free energy of the top and the two sides, with no tunnelling, diffusion or count of equivalent paths. Where two fragments meet, a constant is per site, and is to be multiplied by both coverages. The adsorbate's atoms vibrate harmonically on a rigid slab, with imaginary modes and those under 50 cm⁻¹ raised to that, which understates the entropy of what is loosely bound.", "°C": [200, 300, 400], "forward": {"rev-vdW-DF2_zero_point_change_to_the_top_eV": -0.04, "rev-vdW-DF2_prefactor_over_the_top_at_300_°C_per_s": "1.4e+13", "log10_rate_constant_per_s": {"rev-vdW-DF2": [10.2, 10.8, 11.2], "r²SCAN+rVV10": [8.3, 9.2, 9.8], "optB88-vdW": [10.3, 10.9, 11.2], "RPBE": [10.9, 11.4, 11.7], "range": [2.6, 2.2, 1.9], "range_without_RPBE": [2.0, 1.7, 1.4]}}, "backward": {"rev-vdW-DF2_zero_point_change_to_the_top_eV": -0.01, "rev-vdW-DF2_prefactor_over_the_top_at_300_°C_per_s": "1.0e+13", "log10_rate_constant_per_s": {"rev-vdW-DF2": [1.0, 3.1, 4.6], "r²SCAN+rVV10": [1.7, 3.7, 5.1], "optB88-vdW": [0.5, 2.7, 4.3], "RPBE": [0.8, 3.0, 4.5], "range": [1.2, 1.0, 0.8], "range_without_RPBE": [1.2, 1.0, 0.8]}}}, "in_rev-vdW-DF2": {"apart": {"CHCO*": "C to 3 Ni (×2); O to 1 Ni", "CH*": "C to 3 Ni", "CO*": "C to 3 Ni"}, "along_the_path": {"before": {"eV_against_the_top_on_the_structures_mesh": -0.31, "parting_C1–C3_Å": 1.41, "bonded": "C to 3 Ni (×2); O to 1 Ni"}, "top": {"eV_against_the_top_on_the_structures_mesh": 0.0, "parting_C1–C3_Å": 1.8, "bonded": "C to 3 Ni (×2)"}, "after": {"eV_against_the_top_on_the_structures_mesh": -1.02, "parting_C1–C3_Å": 2.85, "bonded": "C to 3 Ni (×2)"}}, "at_the_top": {"bonds_to_the_slab_Å": {"C1–Ni(s)": [1.83, 1.91, 1.93], "C3–Ni(s)": [1.9, 2.02, 2.1]}, "own_bonds_Å": {"C1–H2": 1.1, "C1–C3": 1.8, "C3–O4": 1.2}, "bader_charge_e": -0.68, "bader_charges_e": {"C1": -0.45, "H2": 0.11, "C3": 0.69, "O4": -1.03}, "work_function_eV": {"clean": 5.33, "with_it": 5.51}, "d_band_centre_of_the_bonded_atoms_when_clean_eV": -1.46, "moment_of_the_cell_μB": {"clean": 41.45, "with_it": 39.43}, "largest_move_of_a_slab_atom_Å": 0.17, "wavenumbers_cm-1": "301i 60 207 287 292 342 465 611 694 931 1657 3015", "structure_Å": "C1 0.00 0.00 1.29; H2 0.27 0.14 2.35; C3 -1.58 -0.83 1.48; O4 -1.93 -1.03 2.61; Ni(s) -0.12 -1.52 0.15; Ni(s) -1.40 0.69 0.16; Ni(s) 1.13 0.68 0.02; Ni(s) -2.62 -1.49 0.03"}}, "run_times": ["a search for a fragment's poses with the learned potential PET-MAD (68 atoms): 320 s on 16 vCPUs (Intel Xeon).", "a search for a step's saddles with the learned potential PET-MAD (68 atoms): 1,638 s on 16 vCPUs (Intel Xeon).", "rev-vdW-DF2 search for a saddle and its ends in our DFT code, with the learned potential PET-MAD choosing the steps (68 atoms): 1,291 s on 16 vCPUs (AMD EPYC).", "rev-vdW-DF2 relaxation of a slab in our DFT code (64 atoms): 78 s on 16 vCPUs (AMD EPYC).", "rev-vdW-DF2 single point on a slab in our DFT code, with a search for lower electronic states, 3 runs (64 to 68 atoms): 138 to 168 s each on 16 vCPUs (AMD EPYC, Intel Xeon).", "r²SCAN+rVV10 single point on a slab in our DFT code, with a search for lower electronic states, 2 runs (64 to 68 atoms): 503 to 550 s each on 16 vCPUs (AMD EPYC, Intel Xeon).", "optB88-vdW single point on a slab in our DFT code, with a search for lower electronic states, 2 runs (64 to 68 atoms): 158 s each on 16 vCPUs (AMD EPYC).", "RPBE single point on a slab in our DFT code, with a search for lower electronic states, 2 runs (64 to 68 atoms): 142 to 316 s each on 16 vCPUs (AMD EPYC, Intel Xeon).", "searches for saddles and their ends with a learned potential, and not DFT (68 atoms): 13 s on one shared H100.", "rev-vdW-DF2 force constants of an adsorbate by finite differences in our DFT code (68 atoms): 593 s on 16 vCPUs (AMD EPYC)."]}